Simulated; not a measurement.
{"formula": "CdZr2TeO8", "space_group": "Cmmm", "property": "effective masses", "method": {"name": "r²SCAN without spin–orbit coupling or phonons, as the bare bands' conductivity masses, averaged over each edge's carriers at 300 K", "program": "The DFT code and BoltzTraP2 26.3.1", "known_error": "In our tests against HSE06 with spin–orbit coupling, r²SCAN's mean masses were 8% off for the electrons of 12 semiconductors and 13% off for the holes of nine, which were mostly too light."}, "notes": ["A carrier's mass is the harmonic mean over directions.", "The distance to the next band is the least at one k-point, among the states within 0.1 eV of the edge.", "Coordinates of k are in the reciprocal axes of the conventional cell.", "The remaining notes are on the crystal's structure and ground state.", "The gap in r²SCAN is typically 20 to 30% too narrow, by our tests."], "structure": {"cell": {"a": 6.771, "b": 6.816, "c": 6.59}, "sites": [["Cd", "2a", 0, 0, 0], ["Zr", "4l", 0, 0.5, 0.2441], ["Te", "2d", 0, 0, 0.5], ["O", "4i", 0, 0.3172, 0], ["O", "4j", 0, 0.2868, 0.5], ["O", "8o", 0.1952, 0, 0.2891]], "relaxed_in": "r²SCAN", "starting_structure": "a calculated one from the Alexandria database"}, "values": {"electron_mass_mₑ": 0.7, "electron_masses_by_direction_mₑ": {"along a": 0.42, "along b": 0.6, "along c": 5.0}, "electron_density_of_states_mass_mₑ": 1.8, "effective_density_of_conduction_states_at_300_K_per_cm3": 6.3e+19, "conduction_bottom_at": "zone-boundary point k = (0, 1, 0)", "distance_to_the_next_conduction_band_eV": 1.82, "hole_mass_mₑ": 1.1, "hole_masses_by_direction_mₑ": {"along b": 0.58, "along c": 1.0, "along a": 19}, "hole_density_of_states_mass_mₑ": 2.8, "effective_density_of_valence_states_at_300_K_per_cm3": 1.2e+20, "valence_top_at": "near k = (0, 0.5, 0.5)", "distance_to_the_next_valence_band_eV": 0.19}, "ground_state": {"method": "r²SCAN", "program": "dft", "energy_above_hull_meV_per_atom": 32, "magnetic_order": "none"}, "run_times": {"this_property": ["r²SCAN single point with band energies, 2 runs (12 atoms, 72 k-points): 10 s (bands at 35 k-points) and 14 s (bands at 75 k-points) on 4 vCPUs (Intel Xeon).", "r²SCAN single point with band energies, 4 runs (12 atoms, 72 k-points): from 8 s (bands at 257 k-points) to 15 s (bands at 285 k-points) on 16 vCPUs (Intel Xeon), summing to 45 s.", "BoltzTraP2, band interpolation and Boltzmann transport (12 atoms, 3 bands, 616 irreducible k-points): 22 s on 4 vCPUs (Intel Xeon).", "Together these used 15 vCPU-minutes."]}}